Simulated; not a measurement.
{"formula": "Ca3AuSn3Bi2", "space_group": "P-62m", "property": "Mössbauer parameters", "of": {"nucleus": "197Au"}, "method": {"name": "r²SCAN+rVV10", "program": "dft", "known_error": "Those of linear gold(I) were 11 to 38% too small, and those of square-planar gold(III) up to 1.9 mm/s off, most of all where the measured one is near zero."}, "notes": ["Spin–orbit coupling is left out, which can move the gradients at and beside Au, Sn and Bi. In our tests it moved some heavy elements' by next to nothing, and Bi's in Bi₂Se₃ by over half.", "The line was fitted to shifts from −1.47 to +2.45 mm/s, so one outside that range may be further off."], "values": {"sites": {"Au": {"isomer_shift_mm_per_s": null, "quadrupole_splitting_mm_per_s": -0.65, "Vzz_1e21_V_per_m2": -6.16, "asymmetry": 0, "Vzz_axis": "along c"}}}, "structure": {"cell": {"a": 8.172, "c": 4.386}, "sites": [["Ca", "3f", 0.3856, 0, 0], ["Au", "1a", 0, 0, 0], ["Sn", "3g", 0.7681, 0, 0.5], ["Bi", "2d", "1/3", "2/3", 0.5]], "relaxed_in": "r²SCAN+rVV10", "starting_structure": "a calculated one from the Alexandria database"}, "ground_state": {"method": "r²SCAN+rVV10", "program": "dft", "energy_above_hull_meV_per_atom": 77, "magnetic_order": "none"}, "notes_on_the_results": {"notes": ["The parameters are for atoms at rest. Velocities are for the γ ray of 77.3 keV. The splitting has the sign of eQVzz, for the ground level's tabulated quadrupole moment Q of +547 mb (Stone, IAEA, INDC(NDS)-0833, 2021).", "At Au the isomer shift comes out as +3.07 mm/s.", "By Löwdin's projections in the DFT code, Au's d orbitals hold 9.61 electrons, and dxy + dx²−y² − (dxz + dyz)/2 − dz² is +0.05, with z along the axis of Vzz. These counts move charge from anions to cations, so they compare only between sites with like neighbours, and to about 0.03 electron. A positive imbalance makes Vzz more positive, but uneven p orbitals, which aren't counted, often outweigh it.", "The isomer shift is against a source in Pt, from the density at the nucleus by a straight line that is fitted to the measured shifts of 12 sites. It misses those by nearly a fifth of their range, so the shift isn't given as a value."]}, "run_times": {"this_property": ["r²SCAN+rVV10 single point with electric field gradients (9 atoms, 1,900 k-points): 84 s on 4 vCPUs (Intel Xeon).", "r²SCAN+rVV10 single point with electric field gradients on a coarser k-mesh as a check (9 atoms, 960 k-points): 80 s on 4 vCPUs (Intel Xeon).", "r²SCAN+rVV10 single point (9 atoms, 396 k-points): 43 s on 4 vCPUs (AMD EPYC).", "Together these used 14 vCPU-minutes."]}}